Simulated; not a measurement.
{"series": "Crystals of In with 2 ligands bound by 1 C, 1 ligand bound by 1 N and 1 O", "what_changes": "the ligands, or the crystal's form", "about": "These values are gathered from the members' own records, and the series may have further members that aren't given here. A pair of members is compared in the methods that have both. The methods disagree on it if two put it in opposite orders, each by more than any stated margin, and it's otherwise too close to tell if one is within that margin. Signs are counted likewise. A percentage is null where the mean size is within the margin. Agreement between methods doesn't show that they're right.", "quantities": [{"quantity": "the static energy of sublimation, in kJ/mol", "methods_and_checks": ["Plane-wave PAW DFT in VASP 6.6.1, at 520 eV, without spin–orbit coupling. rev-vdW-DF2 relaxed the crystal, with its cell and in its starting symmetry unless a mode at Γ proved clearly unstable, and the free molecule. r²SCAN-D4, r²SCAN+rVV10 and, in all but the dearest crystals, PBE0-D4 are single points on those structures. The compound is taken to stay this crystal and to evaporate whole: melting, other crystal forms, the loss of a ligand and decomposition weren't calculated, so a value doesn't show that it can be sublimed. In a check against measurements, rev-vdW-DF2 met our marks for enthalpies and temperatures, but missed our mark for changes between like compounds. They're mostly halides, carbonyls, cyclopentadienyls and β-diketonates, with no amide or alkoxide. Some vibrations, single points and gases' shapes were redone after its first scores. On 69 measured crystals the enthalpy's mean error was 13% in rev-vdW-DF2, 13% in r²SCAN-D4, 19% in r²SCAN+rVV10 and 11% in PBE0-D4, with biases of +8%, +3%, +17% and +3%. Part of that is the measurements', as two of one compound differ by 13% on average, in the 39 that have several. In rev-vdW-DF2 the change between 92 like pairs was off by 14 kJ/mol (81% of its mean size), with the right sign in 40 of the 53 changes of 10 kJ/mol or more. On 29, the kelvins at which a measured pressure is reached were off by 8%, 12%, 8% and 12%, in that order of methods, and the pressures by a mean 1.0, 1.6, 1.0 and 1.7 powers of ten. For the 16 metal-organics, hypothetical packings included, log10 of the calculated pressure over the measured one averaged +1.2, +1.9, +0.1 and +2.4, and 9 M(acac)3's entropies of sublimation were 12 to 20% too high, which r²SCAN+rVV10's high enthalpies offset. Hypothetical packings were off by 24% in 25 enthalpies and 15% in 6 temperatures, in rev-vdW-DF2. The worst temperature, ZrBr4's, was off by -44%."], "members": [{"member": "In(C4H10NO)(Me)2 (C4H10NO is CNCCC[O-]; Me is [CH3-]) in P2_1, hypothetical, packed as its analogue in COD 7004762", "note": "In is larger than Ga, and has few and small ligands here, so the real compound may well form bridges, and be far less volatile.", "rev-vdW-DF2": 122.8, "r²SCAN-D4": 118.4, "r²SCAN+rVV10": 127.7, "PBE0-D4": 117.9}, {"member": "In(C4H10NO)(tBu)2 (C4H10NO is CNCCC[O-]; tBu is C[C-](C)C) in Pbcn, hypothetical, packed as its analogue in COD 7004763", "rev-vdW-DF2": 126.3, "r²SCAN-D4": 115.3, "r²SCAN+rVV10": 127.8, "PBE0-D4": 114.4}], "agreement": {"margin": 2.0, "all methods": {"on_each_member's_sign": {"agree": 2, "disagree": 0}, "on_each_pair's_order": {"agree": 0, "disagree": 1}}, "r²SCAN-D4 against rev-vdW-DF2": {"on_each_member's_sign": {"agree": 2, "disagree": 0}, "on_each_pair's_order": {"agree": 0, "disagree": 1}, "mean_difference": -7.7, "mean_absolute_difference_as_percent_of_the_mean_size": 6.2, "mean_absolute_difference_in_changes_between_members_as_percent_of_their_mean_size": 188.6}, "r²SCAN+rVV10 against rev-vdW-DF2": {"on_each_member's_sign": {"agree": 2, "disagree": 0}, "on_each_pair's_order": {"agree": 0, "disagree": 0, "too_close_to_tell": 1}, "mean_difference": 3.2, "mean_absolute_difference_as_percent_of_the_mean_size": 2.6, "mean_absolute_difference_in_changes_between_members_as_percent_of_their_mean_size": 97.1}, "PBE0-D4 against rev-vdW-DF2": {"on_each_member's_sign": {"agree": 2, "disagree": 0}, "on_each_pair's_order": {"agree": 0, "disagree": 1}, "mean_difference": -8.4, "mean_absolute_difference_as_percent_of_the_mean_size": 6.7, "mean_absolute_difference_in_changes_between_members_as_percent_of_their_mean_size": 200.0}}}]}